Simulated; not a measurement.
{"series": "Mo(110) | 9 atomic planes of O-terminated monoclinic MoO2(010) | another conductor", "what_changes": "that conductor, and with it the match of the lattices", "about": "These values are gathered from the members' own records, and the series may have further members that aren't given here. A pair of members is compared in the methods that have both. The methods disagree on it if two put it in opposite orders, each by more than any stated margin, and it's otherwise too close to tell if one is within that margin. Signs are counted likewise. A percentage is null where the mean size is within the margin. Agreement between methods doesn't show that they're right.", "quantities": [{"quantity": "the specific resistance at 300 K, in fΩ m²", "methods_and_checks": ["Landauer transmission at zero bias between perfect leads, by plane-wave DFT, with every method on one structure. The value is 1/G − (1/G₁ + 1/G₂)/2, where G₁ and G₂ are the ballistic conductances of the two leads alone. This method missed its lab check. On sharp joins of 27 pairs of elemental metals, the main method differed from the resistances measured in cold, mostly sputtered multilayers by a factor of 1.8 on average, with 16 too high, and several off by over threefold. A magnet counted by a quarter of the sum of its two spins' resistances. Without the 4 pairs that mix most in those samples the mean factor was 1.6. Where two pairs' measurements differ by over 75%, it ordered them rightly 83% of the time. Through a layer of h-BN it was many orders of magnitude under the one measurement, whose transferred sheet may not have been in clean contact. We found no usable measurement for a conducting liner, a residue or a compound's join."], "members": [{"member": "Mo(110)", "note": "12:3:12 cells of Mo:MoO2:Mo, with their closest rows of metal atoms 12° apart and strains of up to 2.8%. The MoO2 is partly rebuilt, with its atoms 0.4 Å from its crystal's sites on average, and up to 2.4 Å. r²SCAN's resistance is with spin, and with moments of up to 0.6 μB at or near the film. Without spin the same structure has 4.14 fΩ m² (14% less). PBEsol and LDA lost those moments, which may be an artefact of r²SCAN, so the value without spin is the one to compare across methods. In PBEsol and LDA: some or all of the moments that the run started with faded. The largest moment between the leads is 0.6 μB in r²SCAN, 0.0 μB in PBEsol and 0.0 μB in LDA.", "r²SCAN": 4.79, "PBEsol": 3.63, "LDA": 3.57}, {"member": "Ru(0001)", "note": "23:6:27 cells of Mo:MoO2:Ru, with their closest rows of metal atoms 5° and 24° apart and strains of up to 4.0%. The MoO2 is partly rebuilt, with its atoms 0.4 Å from its crystal's sites on average, and up to 2.9 Å. r²SCAN's resistance is with spin, and with moments of up to 1.1 μB at or near the film. Without spin the same structure has 3.67 fΩ m² (12% less), though that slab has about 15 Å of each crystal, k-points that span 38 Å and a Gaussian smearing of 0.1 eV. PBEsol and LDA lost those moments, which may be an artefact of r²SCAN, so the value without spin is the one to compare across methods. In PBEsol and LDA: some or all of the moments that the run started with faded. In LDA: a crystal's potential in the slab strays from its bulk's by over 0.15 eV somewhere, so the slab may be too short. The first transmission failed in r²SCAN, PBEsol and LDA, and was run again with other settings. In r²SCAN and PBEsol the slab has about 15 Å of each crystal, k-points that span 28 Å and a Gaussian smearing of 0.1 eV. In LDA the slab has about 11 Å of each crystal, k-points that span 28 Å and a Gaussian smearing of 0.1 eV. In Cu | TaN | Co | Cu, k-points that span 28 Å in place of 38 changed PBEsol's resistance by under 0.4%. In eight stacks of a liner between good, nonmagnetic metals, 11 Å of each crystal in place of 15 changed the resistance by at most 0.3%. The largest moment between the leads is 1.1 μB in r²SCAN, 0.0 μB in PBEsol and 0.0 μB in LDA. Other forms, in r²SCAN: 4.08 (0.01 J/m² higher).", "r²SCAN": 4.18, "PBEsol": 3.37, "LDA": 3.33}, {"member": "W(110)", "note": "12:3:12 cells of Mo:MoO2:W, with their closest rows of metal atoms 12° apart and strains of up to 3.8%. The MoO2 is partly rebuilt, with its atoms 0.4 Å from its crystal's sites on average, and up to 2.2 Å. r²SCAN's resistance is with spin, and with moments of up to 0.7 μB at or near the film. Without spin the same structure has 4.39 fΩ m² (9% less). PBEsol and LDA lost those moments, which may be an artefact of r²SCAN, so the value without spin is the one to compare across methods. In PBEsol and LDA: some or all of the moments that the run started with faded. The largest moment between the leads is 0.7 μB in r²SCAN, 0.0 μB in PBEsol and 0.0 μB in LDA.", "r²SCAN": 4.84, "PBEsol": 3.85, "LDA": 3.79}], "agreement": {"margin": 0.02, "all methods": {"on_each_member's_sign": {"agree": 3, "disagree": 0}, "on_each_pair's_order": {"agree": 3, "disagree": 0}}, "PBEsol against r²SCAN": {"on_each_member's_sign": {"agree": 3, "disagree": 0}, "on_each_pair's_order": {"agree": 3, "disagree": 0}, "mean_difference": -0.987, "mean_absolute_difference_as_percent_of_the_mean_size": 21.4, "mean_absolute_difference_in_changes_between_members_as_percent_of_their_mean_size": 53.0}, "LDA against r²SCAN": {"on_each_member's_sign": {"agree": 3, "disagree": 0}, "on_each_pair's_order": {"agree": 3, "disagree": 0}, "mean_difference": -1.04, "mean_absolute_difference_as_percent_of_the_mean_size": 22.6, "mean_absolute_difference_in_changes_between_members_as_percent_of_their_mean_size": 56.1}}}, {"quantity": "the work of adhesion (the least, where several interfaces were parted), in J/m²", "methods_and_checks": ["Plane-wave DFT, at 0 K, with the other methods as single points. Works of adhesion missed our lab check, on 12 similar pairs, nearly all with Cu. Clean cells at 0 K differed from the measurements, most of which were made hot, by 99% of their size on average (10 too high)."], "members": [{"member": "Mo(110)", "note": "12:3:12 cells of Mo:MoO2:Mo, with their closest rows of metal atoms 12° apart and strains of up to 2.8%. The MoO2 is partly rebuilt, with its atoms 0.4 Å from its crystal's sites on average, and up to 2.4 Å.", "r²SCAN": 2.55, "PBEsol": 2.72, "RPBE": 1.65}, {"member": "Ru(0001)", "note": "23:6:27 cells of Mo:MoO2:Ru, with their closest rows of metal atoms 5° and 24° apart and strains of up to 4.0%. The MoO2 is partly rebuilt, with its atoms 0.4 Å from its crystal's sites on average, and up to 2.9 Å.", "r²SCAN": 1.48, "PBEsol": 1.72, "RPBE": 0.69}, {"member": "W(110)", "note": "12:3:12 cells of Mo:MoO2:W, with their closest rows of metal atoms 12° apart and strains of up to 3.8%. The MoO2 is partly rebuilt, with its atoms 0.4 Å from its crystal's sites on average, and up to 2.2 Å.", "r²SCAN": 3.1, "PBEsol": 3.37, "RPBE": 2.12}], "agreement": {"margin": 0.05, "all methods": {"on_each_member's_sign": {"agree": 3, "disagree": 0}, "on_each_pair's_order": {"agree": 3, "disagree": 0}}, "PBEsol against r²SCAN": {"on_each_member's_sign": {"agree": 3, "disagree": 0}, "on_each_pair's_order": {"agree": 3, "disagree": 0}, "mean_difference": 0.227, "mean_absolute_difference_as_percent_of_the_mean_size": 9.5, "mean_absolute_difference_in_changes_between_members_as_percent_of_their_mean_size": 6.2}, "RPBE against r²SCAN": {"on_each_member's_sign": {"agree": 3, "disagree": 0}, "on_each_pair's_order": {"agree": 3, "disagree": 0}, "mean_difference": -0.89, "mean_absolute_difference_as_percent_of_the_mean_size": 37.4, "mean_absolute_difference_in_changes_between_members_as_percent_of_their_mean_size": 11.7}}}]}